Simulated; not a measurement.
{"formula": "Sr2GaNbO6", "space_group": "I4/m", "property": "Seebeck coefficient against doping and temperature", "of": {"carriers": "holes"}, "method": {"name": "Boltzmann equation at a constant relaxation time, on r²SCAN's bands with spin–orbit coupling", "program": "The DFT code and BoltzTraP2 26.3.1"}, "notes": ["BoltzTraP2 interpolated the bands from 197 k-points that symmetry leaves distinct, and misses further points near the edges by about 1 meV.", "Each mass is that of one parabolic band with as many holes and the same conductivity or Seebeck coefficient.", "The values without an axis are for grains of all orientations side by side.", "While one sign of carrier conducts, the coefficient depends on how the relaxation time changes with energy, and not on its length. The second set of values has scattering in proportion to the density of states, which in doped crystals missed measurements by more, nearly always falling short, and sometimes had the wrong sign.", "Doping only moves the Fermi level in the static crystal's bands, which is crude at 10²¹ per cm³. Phonon drag and polarons are left out, and whether the crystal can be so doped or so heated isn't calculated.", "The remaining notes are on the crystal's structure and ground state.", "In a wide-gap oxide of Ti, V, Nb, Ta, Mo or W, the gap in r²SCAN is typically 0 to 15% below the measured edge of absorption, by our tests."], "caution": "Some of these results are doubtful; see the notes after them.", "values": {"net_doping_per_cm3": [1e+18, 1e+19, 1e+20, 1e+21], "seebeck_coefficient_microvolt_per_K": {"300 K": [725, 527, 330, 143], "600 K": [802, 604, 406, 212], "900 K": [842, 644, 446, 249]}, "seebeck_coefficient_with_scattering_by_density_of_states_microvolt_per_K": {"300 K": [677, 480, 285, 111], "600 K": [765, 567, 369, 180], "900 K": [809, 611, 413, 218]}, "seebeck_coefficient_by_axis_microvolt_per_K": {"a": {"300 K": [732, 534, 338, 155], "600 K": [816, 618, 420, 226], "900 K": [854, 656, 458, 260]}, "c": {"300 K": [719, 520, 323, 133], "600 K": [788, 590, 392, 197], "900 K": [829, 631, 432, 236]}}, "conductivity_over_relaxation_time_1e18_per_ohm_m_s": {"300 K": [0.015, 0.15, 1.5, 14], "600 K": [0.014, 0.14, 1.4, 13], "900 K": [0.012, 0.12, 1.2, 12]}, "conductivity_over_relaxation_time_by_axis_1e18_per_ohm_m_s": {"a": {"300 K": [0.01, 0.1, 1.0, 10], "600 K": [0.01, 0.1, 1.0, 10], "900 K": [0.0099, 0.099, 0.99, 9.9]}, "c": {"300 K": [0.024, 0.24, 2.4, 23], "600 K": [0.021, 0.21, 2.0, 19], "900 K": [0.017, 0.17, 1.7, 17]}}, "fermi_level_below_the_valence_band_top_eV": {"300 K": [-0.15, -0.09, -0.03, 0.05], "600 K": [-0.36, -0.24, -0.12, 0.01], "900 K": [-0.59, -0.41, -0.23, -0.04]}, "conductivity_mass_in_electron_masses": {"300 K": [1.9, 1.9, 1.9, 1.9], "600 K": [2.1, 2.1, 2.1, 2.1], "900 K": [2.3, 2.3, 2.3, 2.3]}, "seebeck_mass_in_electron_masses": {"300 K": [6.0, 6.0, 6.0, 5.7], "600 K": [5.5, 5.5, 5.4, 5.3], "900 K": [5.0, 5.0, 5.0, 4.8]}, "highest_power_factor_over_relaxation_time_1e10_W_per_m_K2_s": {"300 K": 30, "600 K": 60, "900 K": 75}, "doping_at_that_power_factor_per_cm3": {"300 K": 9e+20, "600 K": 1e+21, "900 K": 1e+21}, "seebeck_coefficient_at_that_power_factor_microvolt_per_K": {"300 K": 155, "600 K": 212, "900 K": 249}, "gap_of_these_bands_eV": 3.86}, "structure": {"cell": {"a": 5.562, "c": 7.929}, "sites": [["Sr", "4d", 0, 0.5, 0.25], ["Ga", "2a", 0, 0, 0], ["Nb", "2b", 0, 0, 0.5], ["O", "4e", 0, 0, 0.2501], ["O", "8h", 0.2218, 0.2779, 0]], "relaxed_in": "r²SCAN", "starting_structure": "a calculated one from the Materials Cloud three-dimensional crystals database, as copied in the data set Massive Atomic Diversity"}, "ground_state": {"method": "r²SCAN", "program": "dft", "energy_above_hull_meV_per_atom": 0, "magnetic_order": "none"}, "notes_on_the_results": {"notes": ["The bands have a gap of 3.86 eV, against a gap of 3.90 eV without spin–orbit coupling.", "Within 0.3 eV of their top, the valence bands have maxima at Γ (one valley, shared by 2 bands), at a point near k = (0, 0, 0.63) (2 valleys, 0.09 eV lower) and at a point near k = (0.01, 0, 0.2) (2 valleys, 0.15 eV lower). Here k is in the reciprocal axes of the conventional cell. Valleys with a barrier of under 15 meV between them count as one.", "The highest power factor is sought among the dopings of 10¹⁷ to 10²¹ per cm³ that give the coefficient the carriers' own sign, and leave the Fermi level within 0.5 eV of the gap. At 600 and 900 K it is still rising at one of those limits."], "on_the_method": {"known_error": "In our only tests with gaps over 1 eV in r²SCAN, on three oxides and TiCoSb, whose gaps reach 2.2 eV, it fell short of all 14 measured coefficients, typically by a third."}}, "run_times": {"this_property": ["r²SCAN+SOC single point with band energies, 2 runs (10 atoms, 4×4×4 k-mesh): 10 s (bands at 48 k-points) and 18 s (bands at 169 k-points) on 16 vCPUs (AMD EPYC).", "BoltzTraP2, band interpolation and Boltzmann transport (10 atoms, 12 bands, 197 irreducible k-points): 11 s on 4 vCPUs (AMD EPYC).", "BoltzTraP2, band interpolation and search for valleys (10 atoms, 12 bands, 197 irreducible k-points): 4 s on 4 vCPUs (AMD EPYC).", "Together these used 8.5 vCPU-minutes."]}}